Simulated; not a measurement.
{"formula": "NaNpN2", "space_group": "C2/m", "property": "refractive index and optical absorption", "method": {"name": "r²SCAN by independent particles, moved to HSE06's gap, without excitons, local fields, phonons or spin–orbit coupling", "program": "dft", "known_error": "We have no test on magnets, and in our tests on 54 other crystals with direct gaps over 1.2 eV, it missed the refractive index measured below the gap by 3% on average."}, "notes": ["Spin–orbit coupling, which is left out, splits a partly filled f shell, and may change the gap and this spectrum markedly.", "The onsets share the error of HSE06's gap. We have no test on such magnets, and in our tests on four magnetic dioxides of actinides HSE06 missed the measured gap by 0.3 eV on average.", "The remaining notes are on the crystal's structure and ground state.", "A partly filled 5f shell has several states in r²SCAN, and a calculation can end in one that is up to 0.1 eV per atom above the lowest, with another gap and another ranking of the magnetic orders. An order of the 5f electrons can distort a crystal far more here than it really does: in our tests it strained a cubic one by 3.5%.", "The ground state's moments on neptunium are the spins alone, without the orbital moments that spin–orbit coupling brings. The real moments on neptunium, and their order, may be quite different, or they may vanish.", "r²SCAN puts the filled 5f levels of neptunium too high and the empty ones too low, so the real gap may be much wider than r²SCAN's.", "With spin–orbit coupling a gap in r²SCAN is usually too narrow, so it needn't be nearer the real one than the gap without.", "r²SCAN can choose the wrong magnetic order, or give one to a crystal that really has none."], "caution": "Some of these results are doubtful; see the notes after them.", "values": {"refractive_index_at_long_wavelengths": 2.34, "electronic_permittivity": 5.48, "refractive_index_at_589_nm": 2.46, "refractive_index_at_589_nm_by_polarisation": {"at 32° from c": 2.07, "along b": 2.41, "at 19° from a": 2.84}, "birefringence_at_long_wavelengths": 0.696, "birefringence_at_589_nm": 0.77, "abbe_number": 12, "onset_of_direct_absorption_at_1_per_μm_eV": 2.95, "onset_above_band_gap_eV": 0.06, "onset_of_direct_absorption_at_10_per_μm_eV": 2.99, "direct_absorption_at_589_nm_per_μm": 0, "efficiency_of_an_ideal_solar_cell_0.5_μm_thick_by_direct_absorption_percent": 5.1}, "structure": {"cell": {"a": 5.851, "b": 3.674, "c": 5.79, "beta": 103.44}, "sites": [["Na", "2a", 0, 0, 0], ["Np", "2d", 0, 0.5, 0.5], ["N", "4i", 0.2615, 0, 0.693]], "relaxed_in": "r²SCAN", "starting_structure": "a calculated one, made by putting other elements into a structure from the Materials Project or the Crystallography Open Database and relaxing it with the learned potential PET-OMat"}, "ground_state": {"method": "r²SCAN", "program": "dft", "energy_above_hull_meV_per_atom": 0, "magnetic_order": "antiferromagnetic", "kind_of_order_is_decided_in_this_method": false}, "notes_on_the_results": {"notes": ["Every transition is moved up by 1.67 eV, which makes the least direct gap 2.95 eV, as in HSE06. The band gap in HSE06 is 2.89 eV, and without phonons nothing is absorbed between the two.", "The transition across r²SCAN's least direct gap is forbidden or nearly so: its Kane energy 2|p|²/m is under 0.01 eV. No transition at that point up to 3.0 eV higher has a mean Kane energy of 1 eV. But absorption is strong just above that gap, so the transition across the least direct gap doesn't describe the edge.", "The polarisations' onsets lie close together: their spread, from where one reaches 1 per μm to where all do, is 0.07 eV.", "Up to 10 eV, the mean ε₂, smoothed by 0.1 eV, has peaks of 2.3 at 3.1 eV, 7.8 at 6.8 eV and 6.4 at 7.9 eV.", "Sunlight (AM1.5G) offers 2.5 mA/cm² above the band gap of 2.89 eV, of which a film 500 nm thick on a mirror, with no reflection at its front, absorbs 2.2 by direct transitions. With only the radiative loss of a perfect absorber with that gap, a film's efficiency would be 5.1%. That is as uncertain as the absorption near the edge.", "The shift exceeds the gap that it corrects, so the strength of the absorption near the edge is uncertain. Where that absorption is strong, the index is uncertain too, even at long wavelengths. In a magnet one shift for all transitions is crude, and those within an ion's own shell, which colour many such crystals, are missing. With Np, spin–orbit coupling could lower the edge by anything from almost nothing to about 1.2 eV, and no value from this spectrum is corrected for that. If p, d or f levels of Np form a band edge, spin–orbit coupling mixes them, which can brighten a weak or forbidden transition, though not one that parity forbids. r²SCAN misplaces the f levels of Np, so the transitions from or to them are unreliable.", "The remaining notes are on the crystal's structure and ground state.", "The crystal's relaxation began in space group R-3m with 4 atoms in the primitive cell, and didn't keep that symmetry.", "The magnetic order is undecided, since the lowest states are too close to rank with confidence.", "The gap depends on the order: in r²SCAN and on the same k-points, another state, with a net moment of 2.0 μB per formula unit, has a gap that is 0.44 eV narrower.", "Against the structure on which the magnetic orders were first compared, the lowest one's relaxation strains the crystal by up to 7.1% and shifts atoms by up to 0.19 Å."]}, "run_times": {"this_property": ["HSE06 single point with band energies, 2 runs (8 atoms, 54 k-points, bands at 9 k-points, spin-polarised): 81 to 82 s each on 16 vCPUs (AMD EPYC).", "PBEsol+U single point, 2 runs (8 atoms, 24 k-points, spin-polarised): 14 to 20 s each on 4 vCPUs (Intel Xeon).", "PBEsol+U search for the lowest filling of the orbitals (8 atoms, 24 k-points, spin-polarised, light settings): 87 s on 4 vCPUs (Intel Xeon).", "r²SCAN single point with independent-particle optics, 2 runs (8 atoms, 300 k-points, spin-polarised): 2.6 min (1 k-point for the optics, 36 empty bands) and 17 min (50 empty bands, k·p interpolation between the k-points) on 4 vCPUs (Intel Xeon).", "Together these used 2.2 vCPU-hours."]}}